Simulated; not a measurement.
{"formula": "MgCdS2", "space_group": "P-4m2", "property": "large polarons", "method": {"name": "r²SCAN, by Fröhlich's model and Feynman's solution of it, from the band masses, the Born charges and the vibrations at Γ", "program": "dft", "known_error": "In our tests on six simple semiconductors and halides, the electrons' coupling lay within 20% of the value that follows from measurements in five (listed by Devreese, arXiv:cond-mat/0004497) and was half of it in CuCl (whose measured phonon we took from memory), and holes, edges of d or f bands and compounds of Pb, Bi or Po weren't tested."}, "notes": ["Masses are in electron masses, at the polar phonons' energy from each band edge, and α is the Fröhlich coupling. The model leaves out short-range forces, which can trap a carrier whatever its α.", "The remaining notes are on the crystal's structure and ground state.", "The gap in r²SCAN is typically 20 to 30% too narrow, by our tests."], "values": {"electron_frohlich_coupling": 0.79, "electron_polaron_binding_meV": 33, "electron_polaron_mass_m_e": 0.28, "hole_frohlich_coupling": 1.76, "hole_polaron_binding_meV": 76, "hole_polaron_mass_m_e": null, "mean_longitudinal_polar_phonon_meV": 42}, "structure": {"cell": {"a": 4.084, "c": 11.513}, "sites": [["Mg", "2g", 0, 0.5, 0.1194], ["Cd", "2g", 0, 0.5, 0.6309], ["S", "1a", 0, 0, 0], ["S", "1d", 0, 0, 0.5], ["S", "2f", 0.5, 0.5, 0.2376]], "relaxed_in": "r²SCAN", "starting_structure": "a calculated one from the Alexandria database"}, "ground_state": {"method": "r²SCAN", "program": "dft", "energy_above_hull_meV_per_atom": 19, "magnetic_order": "none"}, "notes_on_the_results": {"notes": ["ε∞ is 4.53 and ε₀ is 7.53, and 1/ε∞ − 1/ε₀, as a mean over directions, is 0.0881. The longitudinal polar modes that screen most lie between 33 and 50 meV.", "Electrons, at Γ: the conductivity mass is 0.25, and α uses ⟨√m⟩² = 0.24. Summed over the polar modes, α is 0.79, and with a mean phonon of 42 meV the length √(ħ/2mω) is 19.4 Å. The polaron is bound by 33.4 meV, and its mass is 0.28.", "Holes, at Γ: the conductivity mass is 1.1, and α uses ⟨√m⟩² = 1.2, over 2 bands. Summed over the polar modes, α is 1.76, and with a mean phonon of 42 meV the length √(ħ/2mω) is 8.7 Å. The polaron is bound by 75.5 meV, and its mass is 1.6. The bands' mixing, which is left out, would make the polaron heavier. By direction and band, the masses run from about 0.23 to 5.7 or more, so one mass stands for them only roughly. The band is no ellipsoid, and by a rough estimate its warping could change the polaron's mass by over a fifth. So the polaron's mass counts as no value.", "Each band within 0.12 eV of an edge is calculated out to 0.4 Å⁻¹ from it, and interpolated smoothly between the calculated directions. The conductivity mass is from the carriers' mean squared speed in those bands, by Boltzmann's weights. Their kT is set to two fifths of the phonons' energy, so that a parabolic band's current would be carried at that energy.", "For the coupling and the range of masses, a band is taken as a parabola in each direction, which understates α and the polaron's mass where it flattens further out. Where it doesn't reach the phonons' energy, the parabola is fitted where it comes nearest to that, and is rough. In the coupling, a split-off band counts by its Boltzmann factor at 300 K, or is left out if it's over 0.04 eV away and flat in some direction. A polaron's mass is the conductivity mass times the factor that Feynman's whole solution gives for the ellipsoid that best fits its band."]}, "run_times": {"this_property": ["r²SCAN DFPT Γ-point phonons, permittivity and Born charges with their ground state (8 atoms, 100 k-points, further k-points of its own for the field's response): 31 s on 16 vCPUs (AMD EPYC).", "r²SCAN single point with band energies (8 atoms, 50 k-points, bands at 49 k-points): 19 s on 4 vCPUs (Intel Xeon).", "Together these used 9.5 vCPU-minutes."]}}